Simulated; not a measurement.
{"formula": "RuO2", "space_group": "P4_2/mnm", "property": "dilute substitutional solute", "of": {"solute": "Hf", "on_the_site_of": "Ru"}, "method": {"name": "r²SCAN supercell, relaxed in a fixed cell and corrected for its strain", "program": "dft", "known_error": "In pure non-magnetic metals, plain r²SCAN missed 22 measured heats of solution by 0.13 eV on average and up to 0.5, 32 changes of volume by 0.6 Å³ and up to 3.8, with transition metals' the worst, and 18 bindings with a vacancy by 0.07 eV and up to 0.2, and all three heats at saturation were 0.3 to 0.7 eV too high; no compound was checked; no magnet was checked in this functional."}, "notes": ["One atom of Hf took the place of one of Ru in an antiferromagnetic supercell of 72 atoms that repeats every 9.3 Å, and the atoms were relaxed in the fixed cell.", "No site between the atoms was calculated. Each relaxation kept its starting symmetry, so a lower form with less would have been missed. Zero-point motion and the entropy of vibrations are left out.", "The remaining notes are on the crystal's structure and ground state.", "Without a U, r²SCAN can turn an insulating oxide or halide with moments into a metal.", "r²SCAN can give a metal moments that are too large, or that the real one lacks, and can choose the wrong order."], "caution": "Some of these results are doubtful; see the notes after them.", "structure": {"cell": {"a": 4.497, "c": 3.111}, "sites": [["Ru", "2a", 0, 0, 0], ["O", "4f", 0.3045, 0.3045, 0]], "relaxed_in": "r²SCAN", "starting_structure": "a measured one from the Crystallography Open Database"}, "values": {"replaces": "Ru", "heat_of_solution_from_its_element_eV": -8.17, "chemical_potential_of_the_replaced_atom_for_that_heat_from_its_element_eV": -1.38, "heat_of_solution_at_saturation_eV": 1.04, "change_of_volume_Å3_per_solute_atom": 6.8}, "ground_state": {"method": "r²SCAN", "program": "dft", "energy_above_hull_meV_per_atom": 0, "magnetic_order": "antiferromagnetic"}, "notes_on_the_results": {"notes": ["Its heat of solution on Ru is −8.17 eV, counted from hcp Hf (space group P6_3/mmc), so dissolving it gives off heat. That is for the growth of the host that favours the solute most, with a chemical potential, counted from the element at 0 K, of −1.38 eV for Ru, in equilibrium with O₂ gas at 1000 K and 1 bar. At saturation the heat on Ru is 1.04 eV, with chemical potentials, counted from the elements at 0 K, of −7.83 eV for Hf and 0.00 eV for Ru, in equilibrium with solid HfO₂ from the Materials Project. The higher that is, the less dissolves there. The other elements' sites weren't calculated, and may be cheaper.", "Relaxing moves the nearest atoms: 6 O by 0.08 Å outwards on average. By the cell's stress and the host's bulk modulus, each atom of Hf would swell the crystal by 6.8 Å³, or 65% of a mean atom's volume. For the fixed cell's strain, 0.03 eV has been taken off its energy there. For so large a misfit, larger cells changed the heats by up to 0.2 eV in our tests. The Hf has next to no moment.", "The remaining notes are on the crystal's structure and ground state.", "The ground state leaves out spin–orbit coupling, which is strong on Ru, and can change or remove the moments, and with them the order and any gap."]}, "run_times": {"this_property": ["Choice of a supercell: 2 s on 16 vCPUs (AMD EPYC).", "r²SCAN single point, 4 runs (spin-polarised): from 39 s (6 atoms, 2,520 k-points) to 5.7 min (72 atoms, 210 k-points) on 16 vCPUs, summing to 8.2 min.", "r²SCAN relaxation in a fixed cell, 2 runs (72 atoms, 3×3×3 k-mesh, spin-polarised, 5 steps): 1.7 min each on 16 vCPUs (AMD EPYC).", "Together these used 3.1 vCPU-hours.", "Its runs, timed or not, include those on the perfect crystal, but not any shared ones behind its elements' energies and its competing phases."]}}